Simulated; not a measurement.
{"formula": "Ge", "space_group": "P6_3/mmc", "property": "a calculation that gave no result", "of": {"calculation": "the electrons' response", "settings": {"functional": "hse06"}}, "method": {"name": "the electrons' response in HSE06, for the crystal as relaxed in r²SCAN", "program": "dft"}, "caution": "The crystal's structure or ground state is in some doubt; see the notes after the results.", "structure": {"cell": {"a": 4.004, "c": 13.144}, "sites": [["Ge", "4e", 0, 0, 0.0932], ["Ge", "4f", "1/3", "2/3", 0.1559]], "relaxed_in": "r²SCAN", "starting_structure": "a calculated one from the Materials Project"}, "ground_state": {"method": "r²SCAN", "program": "dft", "energy_above_hull_meV_per_atom": 8, "magnetic_order": "none"}, "notes_on_the_results": {"notes": ["The electrons, or their response, did not reach self-consistency.", "The remaining notes are on the crystal's structure and ground state.", "Another structure of this formula, a measured one (COD 9011999) in space group Fd-3m, lies 7 meV per atom below the crystal.", "In r²SCAN, a gap as narrow as this crystal's is often half the real one, or less."]}, "run_times": {"this_calculation": ["HSE06 single point (8 atoms, 72 k-points): 20 s on 16 vCPUs (AMD EPYC).", "HSE06 DFPT permittivity and Born charges with their ground state, with its SCF unconverged, 2 runs (8 atoms, 72 k-points): 11 to 15 s each on 16 vCPUs.", "Together these used 12 vCPU-minutes."]}}